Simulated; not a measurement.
{"formula": "MnTeSe4", "space_group": "P2/m", "property": "electric field gradients and quadrupole couplings", "method": {"name": "r²SCAN+rVV10", "program": "dft", "known_error": "In our tests on 74 crystals, none a known magnet or with a U, 83 quadrupole couplings lay typically 10% from the measured ones, but small ones can be far off, and in four salts with nearly degenerate d orbitals Fe's Mössbauer splittings were mostly 1.6 to 3 times too large."}, "notes": ["The gradients are for atoms at rest. Vzz is the tensor's principal value of largest size. A coupling is the size of eQVzz/h, for the isotope's tabulated quadrupole moment Q (Stone, IAEA, INDC(NDS)-0833, 2021). A site's number counts its element's sites in the structure's order.", "Spin–orbit coupling is left out, which can move the gradients at and beside Te. In our tests it moved some heavy elements' by next to nothing, and Bi's in Bi₂Se₃ by over half.", "The gradients are those of the magnetic state, whose order, uneven filling of the orbitals or slight distortion can give a site a gradient or an asymmetry that the structure's symmetry forbids. Where it makes a site's atoms differ, the largest is given. An NQR line leaves out the hyperfine field of that order, which would split it.", "The remaining notes are on the crystal's structure and ground state.", "Without a U, r²SCAN+rVV10 can turn an insulating sulfide or selenide with moments into a metal, as r²SCAN did GaV₄S₈ in our tests, though most such metals had no gap in HSE06 either.", "r²SCAN+rVV10 can give a metal moments that are too large, or that the real one lacks, and can choose the wrong order."], "caution": "Some of these results are doubtful; see the notes after them.", "values": {"sites": {"Mn": {"Vzz_1e21_V_per_m2": 0.81, "asymmetry": 0.51, "Vzz_axis": "at 73° to its shortest bond (to Se)", "isotope": "55Mn", "quadrupole_coupling_size_MHz": 6.46, "highest_NQR_line_MHz": 1.85}, "Te": {"Vzz_1e21_V_per_m2": 6.31, "asymmetry": 0.01}, "Se1": {"Vzz_1e21_V_per_m2": 10.1, "asymmetry": 0.98}, "Se2": {"Vzz_1e21_V_per_m2": 11.1, "asymmetry": 0.15}}}, "structure": {"cell": {"a": 5.852, "b": 3.749, "c": 6.572, "beta": 91.09}, "sites": [["Mn", "1a", 0, 0, 0], ["Te", "1f", 0, 0.5, 0.5], ["Se", "2m", 0.2686, 0, 0.3062], ["Se", "2n", 0.2471, 0.5, 0.8629]], "relaxed_in": "r²SCAN+rVV10", "starting_structure": "a calculated one from the Open Quantum Materials Database"}, "ground_state": {"method": "r²SCAN+rVV10", "program": "dft", "energy_above_hull_meV_per_atom": 48, "magnetic_order": "ferromagnetic"}, "notes_on_the_results": {"notes": ["By Löwdin's projections, Mn's d orbitals hold 5.42 electrons, and dxy + dx²−y² − (dxz + dyz)/2 − dz² is +0.01, with z along the axis of Vzz. These counts move charge from anions to cations, so they compare only between sites with like neighbours, and to about 0.03 electron. A positive imbalance makes Vzz more positive, but uneven p orbitals, which aren't counted, often outweigh it.", "At Te, Se1 and Se2, a coarser mesh of k-points may change the gradient by up to a quarter, or by 0.04 × 10²¹ V/m² where it is small.", "Where the asymmetry is near 1, Vzz's sign and axis say little."]}, "run_times": {"this_property": ["r²SCAN+rVV10 single point with electric field gradients, 2 runs (6 atoms, spin-polarised): 1.7 min (1,260 k-points) and 3.2 min (2,700 k-points) on 16 vCPUs (Intel Xeon).", "r²SCAN+rVV10 single point (6 atoms, 616 k-points, spin-polarised): 59 s on 16 vCPUs (Intel Xeon).", "Together these used 94 vCPU-minutes."]}}